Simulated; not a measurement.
{"formula": "InTiSnCl6", "space_group": "C2", "property": "Mössbauer parameters", "of": {"nucleus": "119Sn"}, "method": {"name": "r²SCAN+rVV10", "program": "dft", "known_error": "In our tests its isomer shifts missed 27 measured ones by 0.12 mm/s on average, and its splittings were typically a quarter off, and too large for tin(II)."}, "notes": ["The parameters are for atoms at rest. Velocities are for the γ ray of 23.87 keV. They are calculated without the U, on the structure and in the magnetic order that r²SCAN+U+rVV10 gave. The splitting has the sign of eQVzz, for the excited level's tabulated quadrupole moment Q of −132 mb (Stone, IAEA, INDC(NDS)-0833, 2021).", "The hyperfine field rests on the calculated magnetic order, leaves out its orbital and dipolar parts, and isn't given as a value. At Sb in Pd₂MnSb it was 15% too large (Phys. Rev. C 13, OSTI 7362589).", "The isomer shift is against CaSnO₃ or SnO₂, from the density at the nucleus by a straight line that is fitted to the measured shifts of 27 sites. How well it ranks similar crystals hasn't been tested.", "Spin–orbit coupling is left out, which can move the gradients at and beside In and Sn. In our tests it moved some heavy elements' by next to nothing, and Bi's in Bi₂Se₃ by over half.", "The gradients are those of the magnetic state, whose order, uneven filling of the orbitals or slight distortion can give a site a gradient or an asymmetry that the structure's symmetry forbids.", "The remaining notes are on the crystal's structure and ground state.", "In our tests on five chlorides and bromides, the gap in r²SCAN with a U was up to 1.5 eV too narrow.", "r²SCAN+U+rVV10 can choose the wrong magnetic order, or give one to a crystal that really has none.", "A U can give moments to a compound with one d electron that really has none, as it does the metal SrVO₃, and VO₂, whose ions really pair.", "With a U, an order of the d orbitals can distort a crystal far more than it really does."], "caution": "The crystal's structure or ground state is in some doubt; see the notes after the results.", "structure": {"cell": {"a": 7.623, "b": 10.672, "c": 6.252, "beta": 93.62}, "sites": [["In", "2a", 0, 0, 0], ["Ti", "2b", 0, 0.3271, 0.5], ["Sn", "2b", 0, 0.6904, 0.5], ["Cl", "4c", 0.1428, 0.4986, 0.7168], ["Cl", "4c", 0.1827, 0.1721, 0.711], ["Cl", "4c", 0.2109, 0.3206, 0.2379]], "relaxed_in": "r²SCAN+U+rVV10 (U = 1.4 eV on Ti)", "starting_structure": "a calculated one from the Alexandria database"}, "values": {"sites": {"Sn": {"isomer_shift_mm_per_s": 4.02, "quadrupole_splitting_mm_per_s": 0.72, "Vzz_1e21_V_per_m2": -8.06, "asymmetry": 0.73, "Vzz_axis": "along b", "contact_hyperfine_field_T": null}}}, "ground_state": {"method": "r²SCAN+U+rVV10", "program": "dft", "energy_above_hull_meV_per_atom": 54, "magnetic_order": "ferromagnetic", "kind_of_order_is_decided_in_this_method": false}, "notes_on_the_results": {"notes": ["At Sn the calculation gives a contact hyperfine field of −8.7 T, counted as positive along the crystal's net spin moment.", "By Löwdin's projections, Sn's valence shell holds 1.91 s and 1.37 p electrons, of which the p orbital along the axis of Vzz holds 0.50 electrons, and the two across it 0.43 each on average. These counts move charge from anions to cations, so they compare only between sites with like neighbours, and to about 0.03 electron. In our tests an imbalance of under 0.2 electron followed the gradient poorly. In a few test crystals an s electron was worth about +3.6 mm/s of shift, and a p electron −0.4.", "The remaining notes are on the crystal's structure and ground state.", "The crystal's relaxation moved far from the starting structure.", "The crystal's relaxation began in space group P312 with 9 atoms in the primitive cell, and didn't keep that symmetry.", "The magnetic order is undecided, since the lowest states are too close to rank with confidence.", "The gap depends on the order: in r²SCAN+U+rVV10 and on the same k-points, another state, with opposed spins and no net moment, has a gap that is 0.13 eV wider.", "The electrons with a U may settle in several states, and this is the lowest that a search found in this cell."]}, "run_times": {"this_property": ["r²SCAN+rVV10 single point (9 atoms, 36 k-points, spin-polarised): 68 s on 4 vCPUs (Intel Xeon).", "r²SCAN+rVV10 single point, 2 runs (9 atoms, 150 k-points, spin-polarised): 23 to 49 s each on 16 vCPUs.", "r²SCAN+rVV10 single point with electric field gradients (9 atoms, 150 k-points, spin-polarised): 27 s on 16 vCPUs (Intel Xeon).", "Together these used 31 vCPU-minutes."]}}